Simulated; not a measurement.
{"formula": "SrAu2In2", "space_group": "P4/nmm", "property": "Bader charges", "method": {"name": "r²SCAN, with Bader's analysis of the density", "program": "our DFT code", "known_error": "In our tests on over 100 crystals, our DFT code's and VASP's mean charges of an element differed by 0.01 e in the median, and by about 0.3 e at most, in perchlorates, where our DFT code's match a calculation with all the electrons."}, "notes": ["Sites are numbered by element in the order of the structure's list, and are given only where an element's atoms differ by 0.05 e or more.", "A Bader charge is not an oxidation state: in a salt it's usually smaller, and in an alloy it also counts how the atoms share the space.", "Our own script averages the atoms' charges, and gives any maximum of the density on a bond between two like atoms of a non-metal or metalloid to those atoms.", "Electrons between the atoms, as in an electride, count as an atom's unless the density has a maximum there.", "The values leave out spin–orbit coupling."], "structure": {"origin_choice": 2, "cell": {"a": 4.723, "c": 11.218}, "sites": [["Sr", "2c", 0.25, 0.25, 0.2424], ["Au", "2a", 0.75, 0.25, 0], ["Au", "2c", 0.25, 0.25, 0.634], ["In", "2b", 0.75, 0.25, 0.5], ["In", "2c", 0.25, 0.25, 0.8748]], "relaxed_in": "r²SCAN", "starting_structure": "a calculated one from the Alexandria database"}, "values": {"mean_charges_e": {"Sr": 1.46, "Au": -1.1, "In": 0.37}, "charges_of_unlike_sites_e": {"Au1": -0.94, "Au2": -1.26, "In1": 0.34, "In2": 0.39}, "mean_basin_volumes_Å3": {"Sr": 20.6, "Au": 29.6, "In": 22.7}}, "ground_state": {"method": "r²SCAN", "program": "our DFT code", "energy_above_hull_meV_per_atom": 25, "magnetic_order": "none"}, "notes_on_the_results": {"notes": ["The remaining notes are on the crystal's structure and ground state.", "The crystal lies 25 meV per atom above another structure of this formula, a measured one (COD 4308152) in space group Pnma."]}, "run_times": {"this_property": ["Our DFT code, r²SCAN single point with Bader charges (10 atoms, 384 k-points): 42 s on 4 vCPUs (Intel Xeon)."]}}